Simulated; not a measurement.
{"material": "amorphous Hf₈₇Al₈Si₅ oxide", "family": "amorphous high-κ oxides", "design": {"base": "Hf", "second": "Si", "second_percent": 5, "third": "Al", "third_percent": 8, "fourth": null, "fourth_percent": 0, "nitrogen": 0}, "nominal_atomic_percent": {"Al": 2.7, "Hf": 29.39, "O": 66.22, "Si": 1.69}, "method": "One cell of this glass, which learned potentials quenched from the melt and DFT then relaxed. One cell's values scatter about the glass's. Springs kept the hot anions from pairing. So fast a quench leaves more disorder than a real glass has, and the composition may really crystallise or unmix. VASP then calculated the cells in r²SCAN+rVV10 at one k-point, without spin. A cell counts as relaxed if no force is over 0.15 eV/Å. A learned potential proposes how the ions follow a strain or a field, and directions in which it slides are pinned. That can leave one cell's modulus a fifth too high. The moduli are Voigt's averages, an upper bound. Neighbours are counted within 1.32 times the cation's usual distance to its three nearest anions, and their means are over the cations. The mean bond length averages each kind of bond's median. The formation energy is from the elements' crystals and molecules, whose runs had their own cutoff and k-meshes, with no correction. The electrons' responses are plain r²SCAN's. The spectrum is of independent electrons on a finer mesh, with the empty bands raised by HSE06's shift. Tauc's line is fitted where α is 30,000 to 200,000 per cm, and no gap is given where it ends well below the cells' lowest transitions. The index is at 633 nm, from ε∞ in a finite field, with that spectrum's dispersion.", "check_against_measurements": {"summary": "Against measurements on dense films and bulk glasses of oxides and oxynitrides, this method's mean error, and its root-mean-square error in a change, were: density 1% low and 5% (45 cases); Young's modulus 18% low and 21% (29 cases); index 1% high and 3% (34 cases); dielectric constant κ 3% low and 37% (76 cases); Tauc gap 13% low and 23% (31 cases, and 1 with no value). Over amorphous materials of all sorts, they were 1% high and 2% for 50 bond lengths, and 1% high and 13% for 53 coordination numbers. No formation energy or thermal conductivity was compared.", "properties": {"density": {"bar": "met", "least_change_taken_as_resolved": "12%"}, "Young's modulus": {"bar": "missed, with an error in a change of 21% (23% among films), against a bar of 11% and 64% for predicting no change", "least_change_taken_as_resolved": "26%"}, "refractive index": {"bar": "missed, with an error in a change of 4.1% among films, against a bar of 3.5% and 19% for predicting no change", "least_change_taken_as_resolved": "7%"}, "dielectric constant κ": {"bar": "missed, with an error in a change of 37% (45% among films), against a bar of 15% and 90% for predicting no change", "least_change_taken_as_resolved": "57%"}, "Tauc gap": {"bar": "missed, with an error in a change of 23%, against a bar of 9% and 39% for predicting no change", "least_change_taken_as_resolved": "26%"}, "mean bond length": {"bar": "missed, with an error in a change of 2.7% among films, against a bar of 2% and 22% for predicting no change", "least_change_taken_as_resolved": "4%"}, "mean coordination number": {"bar": "missed, with an error in a change of 13% (15% among films), against a bar of 10% and 69% for predicting no change", "least_change_taken_as_resolved": "17%"}}}, "atoms_in_the_cell": {"Al": 2, "Hf": 30, "O": 67, "Si": 2}, "density_g_per_cm3": 8.688, "youngs_modulus_gpa": 126.669, "mean_coordination": 6.029, "mean_bond_length_angstrom": 2.066, "formation_energy_ev_per_atom": -3.641, "static_dielectric_constant": 18.294, "refractive_index": 2.038, "tauc_gap_ev": 5.579, "bulk_modulus_gpa": 104.498, "shear_modulus_gpa": 48.795, "electronic_dielectric_constant": 4.038, "hse06_gap_between_levels_at_gamma_ev": 5.462, "failures": [], "structure_from_the_learned_potential": {"cubic_cell_side_angstrom": 10.81, "positions_angstrom": {"Al": [[7.538, 5.469, 6.282], [2.87, 0.776, 10.616]], "Hf": [[9.325, 3.674, 9.652], [5.345, 7.214, 10.326], [3.848, 9.405, 1.55], [6.935, 1.197, 7.545], [2.034, 10.422, 4.357], [1.81, 3.014, 4.11], [5.267, 0.272, 4.568], [1.578, 4.753, 7.276], [7.77, 1.273, 1.258], [10.42, 2.292, 6.381], [0.193, 2.168, 1.403], [6.4, 4.147, 8.69], [8.976, 10.143, 3.376], [2.217, 8.019, 9.736], [5.46, 8.937, 7.574], [3.706, 1.558, 7.426], [9.646, 5.146, 3.517], [0.549, 7.997, 2.652], [8.476, 7.078, 9.064], [3.719, 5.885, 2.234], [7.514, 8.018, 1.617], [4.219, 2.491, 1.856], [2.879, 7.164, 5.529], [0.638, 10.779, 9.068], [4.654, 3.847, 5.238], [3.279, 4.343, 10.109], [0.569, 5.712, 0.301], [10.643, 8.195, 5.997], [7.531, 2.741, 4.374], [6.81, 4.719, 1.678]], "O": [[7.998, 5.323, 8.015], [4.1, 8.194, 8.949], [1.021, 8.936, 8.499], [7.557, 10.099, 8.118], [9.671, 5.725, 10.017], [9.234, 2.202, 0.232], [3.311, 5.265, 6.068], [3.419, 4.245, 3.51], [3.364, 2.49, 10.748], [2.799, 3.529, 8.316], [9.51, 8.521, 2.187], [4.481, 7.949, 6.207], [10.427, 6.925, 4.48], [1.234, 6.677, 6.691], [1.8, 8.932, 5.668], [8.583, 4.49, 5.223], [9.698, 0.98, 2.456], [6.513, 7.574, 8.627], [10.643, 3.619, 7.972], [0.289, 3.708, 10.805], [6.03, 4.591, 6.604], [4.742, 4.395, 1.073], [0.939, 1.324, 4.866], [3.072, 2.749, 5.863], [9.619, 10.693, 9.675], [6.115, 4.103, 3.85], [9.537, 7.684, 7.574], [6.228, 2.478, 1.602], [7.254, 7.103, 5.797], [0.11, 6.028, 2.19], [3.562, 0.235, 5.749], [5.688, 8.758, 0.817], [0.086, 9.583, 4.084], [7.245, 0.831, 3.689], [7.985, 2.66, 8.386], [4.45, 1.895, 3.758], [8.213, 8.692, 10.344], [5.619, 6.441, 2.263], [4.141, 9.839, 3.525], [4.144, 0.521, 1.126], [2.599, 0.751, 8.805], [2.337, 4.979, 1.002], [4.91, 5.33, 9.432], [2.606, 7.039, 3.519], [7.145, 0.542, 10.266], [7.788, 10.146, 1.673], [1.083, 0.945, 0.068], [1.875, 5.853, 9.34], [3.556, 7.322, 0.645], [0.676, 3.946, 5.602], [8.361, 3.527, 2.686], [2.086, 1.976, 2.382], [7.192, 8.668, 3.576], [5.365, 2.486, 8.322], [5.14, 0.1, 7.838], [0.152, 3.582, 3.048], [8.854, 9.235, 5.372], [0.887, 7.731, 0.48], [0.177, 0.767, 7.367], [2.708, 9.754, 10.648], [1.956, 9.487, 2.468], [7.129, 6.505, 0.177], [5.93, 1.97, 5.823], [7.399, 4.08, 10.496], [8.558, 1.76, 5.938], [6.367, 9.699, 5.783], [8.198, 6.088, 2.492]], "Si": [[7.388, 8.551, 5.169], [8.11, 10.19, 9.673]]}}, "structure_relaxed_by_dft": {"cubic_cell_side_angstrom": 10.771, "positions_angstrom": {"Al": [[7.536, 5.387, 6.262], [2.882, 0.769, 10.598]], "Hf": [[9.335, 3.671, 9.592], [5.322, 7.151, 10.258], [3.846, 9.35, 1.518], [6.943, 1.157, 7.536], [1.952, 10.553, 4.185], [1.738, 3.015, 4.167], [5.218, 0.227, 4.631], [1.619, 4.772, 7.202], [7.76, 1.274, 1.212], [10.231, 2.431, 6.381], [0.181, 2.138, 1.397], [6.391, 4.1, 8.671], [8.905, 10.111, 3.347], [2.188, 7.999, 9.632], [5.46, 8.875, 7.543], [3.696, 1.579, 7.397], [9.658, 5.12, 3.529], [0.537, 7.994, 2.621], [8.457, 7.023, 9.033], [3.713, 5.854, 2.213], [7.455, 7.958, 1.623], [4.25, 2.481, 1.905], [2.877, 7.218, 5.446], [0.621, 0.018, 9.088], [4.652, 3.821, 5.186], [3.244, 4.315, 10.08], [0.572, 5.7, 0.3], [10.653, 8.199, 6.004], [7.452, 2.677, 4.316], [6.811, 4.708, 1.67]], "O": [[7.995, 5.278, 7.997], [4.081, 8.135, 8.873], [1.065, 8.996, 8.362], [7.567, 10.009, 8.101], [9.609, 5.692, 10.04], [9.262, 2.159, 0.188], [3.328, 5.289, 5.925], [3.38, 4.117, 3.403], [3.203, 2.508, 0.09], [2.822, 3.515, 8.276], [9.44, 8.477, 2.18], [4.51, 7.958, 6.109], [10.419, 6.914, 4.483], [1.301, 6.711, 6.686], [1.787, 8.946, 5.509], [8.59, 4.36, 5.246], [9.603, 1.004, 2.429], [6.496, 7.482, 8.568], [10.637, 3.803, 7.927], [0.335, 3.682, 10.742], [6.018, 4.535, 6.588], [4.746, 4.373, 1.062], [0.753, 1.419, 5.043], [3.016, 2.798, 5.851], [9.625, 10.487, 9.822], [6.108, 4.162, 3.818], [9.557, 7.66, 7.587], [6.232, 2.478, 1.636], [7.287, 7.024, 5.768], [0.095, 6.025, 2.178], [3.449, 0.309, 5.682], [5.662, 8.702, 0.779], [0.074, 9.659, 3.966], [7.185, 0.767, 3.685], [8.032, 2.66, 8.287], [4.592, 1.931, 3.787], [8.099, 8.594, 10.33], [5.611, 6.45, 2.26], [4.117, 9.858, 3.474], [4.153, 0.53, 1.124], [2.593, 0.803, 8.798], [2.324, 4.977, 1.009], [4.897, 5.269, 9.4], [2.585, 7.006, 3.45], [7.14, 0.571, 10.152], [7.733, 10.113, 1.622], [1.106, 0.887, 0.151], [1.884, 5.839, 9.29], [3.539, 7.273, 0.611], [0.604, 4.065, 5.528], [8.363, 3.493, 2.683], [2.013, 1.59, 2.726], [7.155, 8.629, 3.567], [5.37, 2.432, 8.367], [5.113, 0.075, 7.731], [0.221, 3.586, 2.937], [8.866, 9.165, 5.334], [0.879, 7.72, 0.429], [10.71, 1.044, 7.612], [2.742, 9.71, 10.565], [1.955, 9.43, 2.393], [7.083, 6.416, 0.189], [5.856, 1.966, 5.865], [7.405, 4.003, 10.463], [8.437, 1.68, 5.88], [6.403, 9.647, 5.78], [8.185, 6.046, 2.523]], "Si": [[7.396, 8.482, 5.153], [8.089, 10.1, 9.673]]}}, "run_times": ["melt and quench on the learned potential PET-MAD-S 1.6 (with VASP's single points, to correct its pressure), 6 runs (98 to 101 atoms): 6,423 to 7,431 s each on 4 vCPUs (AMD EPYC).", "r²SCAN+rVV10 relaxation in VASP, 6 runs (98 to 101 atoms): 412 to 856 s each on 16 vCPUs (AMD EPYC).", "r²SCAN response to a field in VASP, 4 runs (98 to 101 atoms): 1,271 to 1,674 s each on 16 vCPUs (AMD EPYC).", "r²SCAN+rVV10 force constants in VASP, 4 runs (98 to 101 atoms): 509 to 1,055 s each on 16 vCPUs (AMD EPYC).", "r²SCAN+rVV10 elastic constants in VASP, 5 runs (98 to 101 atoms): 770 to 1,410 s each on 16 vCPUs (AMD EPYC, Intel Xeon).", "HSE06 levels in VASP, 4 runs (98 to 101 atoms): 149 to 354 s each on 16 vCPUs (AMD EPYC, Intel Xeon).", "r²SCAN optical spectrum in VASP, 4 runs (98 to 101 atoms): 462 to 948 s each on 16 vCPUs (AMD EPYC).", "r²SCAN+rVV10 elastic constants in VASP, with no result: 1,170 s on 16 vCPUs (AMD EPYC)."]}